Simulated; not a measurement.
{"title": "On LaF₃(0001), one La atom takes 2 Br in exchange for the surface's halide", "sort": "ligand exchange", "process": "A model of a step in thermal atomic layer etching. Materials and reagents are varied systematically, so this pair needn't be a known or workable etch.", "surface": "LaF₃(0001). The reacting atom is one of the top La atoms, chosen for its low coordination. It starts with 9 F as neighbours, of which no F is terminal.", "notation": "Each energy is that of its equation's right side less the left, so it's negative where energy is released. What isn't in square brackets is a gas.", "series": [{"series": "On fluorides and fluorinated surfaces, a metal atom takes 2 Br in exchange for the surface's halide", "what_changes": "the surface", "here": "LaF₃(0001)"}, {"series": "On LaF₃(0001), one La atom takes 2 of an anionic ligand in exchange for the surface's halide", "what_changes": "the ligand", "here": "Br"}, {"series": "On LaF₃(0001), one La atom takes one Br after another", "what_changes": "their number", "here": 2}], "method": {"slab": "The slab was cut from the crystal, at r²SCAN+rVV10's lattice, as a stoichiometric and nonpolar one whose ending the learned potential PET-MAD chose. Both its sides were relaxed in r²SCAN+rVV10 before its lowest atoms were held. For this record DFT relaxed all but the 24 held atoms of the slab's 108 (La₂₇F₈₁), in a periodic cell of 12.39 by 12.39 Å at 60° (1.33 nm²) that is 30 Å high.", "dft": "Plane-wave PAW DFT in our DFT code, with a cutoff of 570 eV (around which the plane waves fade out), the Γ point alone, Gaussian smearing of 0.02 eV and a dipole correction. Each gas is one molecule in a box, at the same cutoff. Structures were converged on r²SCAN+rVV10's own forces, to 0.03 eV/Å unless a doubt says otherwise, by our optimiser, in which a learned potential only chooses the next point. Each energy is then a single point with a search for lower electronic states, magnetic ones included. The values in HSE06-D3(BJ), rev-vdW-DF2, RPBE and ωB97M-V are such single points on r²SCAN+rVV10's structures, and not those methods' own minima or saddles. RPBE has no dispersion term, so can put a state that dispersion binds, as it does a large adsorbed molecule, far too high. The values on a finer k-mesh are single points on the same structures.", "search": "Each changed surface was searched with the potential PET-MAD-S 1.6, learned from r²SCAN without spin, with D3(BJ) added, in 144 to 480 relaxations from random starts, short hot dynamics, ligands placed anew and hops of anions. Only forms in which every ligand is whole and bonded to the reacting atom, and no other metal atom has moved by over 1.6 Å, were counted. Those counts include a deeper search, from new starts and with more moves of anions, for the surface with 2 Br on its La atom and 2 F fewer and the surface without its La atom and 3 F. The vacancy was also searched without the limit on moves, which gained 0.1 eV at most. Molecules' shapes and spins were searched with the learned potential OrbMol-v2. DFT relaxed the lowest one or few of each, and its own lowest is given. A lower form may exist.", "crystal": "The bulk crystal is LaF₃ in the space group P-3c1, relaxed in r²SCAN+rVV10, with a 4×4×3 mesh of k-points."}, "known_errors": ["This sort missed our check against the temperatures at which chlorosilanes and TiCl₄ begin to etch fluoride powders, which tests only an order. Over 17 cases, the energy of an atom's whole removal from one flat face in r²SCAN+rVV10 put 28 of 38 like pairs (74%) in the measured order, where the mark was 75% and chance gives 50%. Those cases rest on seven slabs, and no other ligand or sort of surface was tested.", "A search with twice the effort and another seed led DFT to a form of one of the changed surfaces over 0.1 eV lower in 11 of 46 repeated cases (by up to 1.33 eV). Those repeats were made without any deeper search. On halides, slabs with 1.5 to 2.1 times the atoms changed 12 cases' energies by 0.076 eV on average (2.1% of their mean size), and by at most 0.22. VASP, on the same structures and where it found the same total moments, changed 26 cases' energies by 0.035 eV on average (1.3% of their mean size), and by at most 0.18. A finer k-mesh changed 24 cases' energies by 0.007 eV on average (0.2% of their mean size), and by at most 0.08.", "With two or more ligands on the atom, one search alone can miss a far lower form. ", "Molecules and crystals passed our check of the changes between like cases, against measured or tabulated enthalpies, which include the vibrations that these energies lack. r²SCAN+rVV10's mean errors, with their shares of the enthalpies' mean size, were 0.17 eV (5%) for 19 sublimations of halides, 0.10 eV (9%) for 13 gaseous dimers and adducts, 0.31 eV (33%) for 9 gas reactions that each exchange two to four F for Cl (half of it from InF₃ alone) and 0.33 eV (35%) for 4 reactions that form gaseous acetylacetonates. In the first two groups its values mostly lie above the enthalpies. On r²SCAN+rVV10's structures the four shares were 4, 8, 50 and 52% in HSE06-D3(BJ); 11, 10, 39 and 46% in rev-vdW-DF2; 43, 42, 41 and 53% in RPBE; 4, 5, 35 and 24% in ωB97M-V.", "Energies are electronic ones, extrapolated to no smearing, with no zero-point, thermal or entropy terms and no spin–orbit coupling. They hold for this slab and coverage, and the slab's size wasn't varied for this case.", "These are differences between minima. No barrier was calculated, nor any decomposition of the ligands, and each gas is the one written molecule, though some would condense or form larger ones."], "values": [{"quantity": "energy to take up the last ligand from its acid", "definition": "[the surface with 1 Br on its La atom and 1 F fewer] + HBr → [the surface with 2 Br on its La atom and 2 F fewer] + HF", "eV": {"r²SCAN+rVV10": -0.21, "HSE06-D3(BJ)": -0.42, "rev-vdW-DF2": -0.13, "RPBE": 0.06, "ωB97M-V": -0.28, "r²SCAN+rVV10 on a finer k-mesh": -0.21}, "agreement": "The 4 methods with dispersion agree on the sign, and span 0.29 eV, or 138% of r²SCAN+rVV10's value. RPBE, without dispersion, has the opposite sign to r²SCAN+rVV10."}, {"quantity": "energy for the atom to leave with its ligands", "definition": "[the surface with 2 Br on its La atom and 2 F fewer] → [the surface without its La atom and 3 F] + LaFBr₂", "eV": {"r²SCAN+rVV10": 6.66, "HSE06-D3(BJ)": 6.48, "rev-vdW-DF2": 5.69, "RPBE": 2.99, "ωB97M-V": 6.98, "r²SCAN+rVV10 on a finer k-mesh": 6.66}, "agreement": "The 4 methods with dispersion agree on the sign, and span 1.29 eV, or 19% of r²SCAN+rVV10's value. RPBE, without dispersion, has the same sign as r²SCAN+rVV10."}, {"quantity": "energy for the atom to leave as its plain halide", "definition": "[the starting surface] → [the surface without its La atom and 3 F] + LaF₃", "eV": {"r²SCAN+rVV10": 6.3, "HSE06-D3(BJ)": 5.88, "rev-vdW-DF2": 5.32, "RPBE": 3.04, "ωB97M-V": 6.5, "r²SCAN+rVV10 on a finer k-mesh": 6.31}, "agreement": "The 4 methods with dispersion agree on the sign, and span 1.18 eV, or 19% of r²SCAN+rVV10's value. RPBE, without dispersion, has the same sign as r²SCAN+rVV10."}, {"quantity": "energy of the whole removal from this site", "definition": "[the starting surface] + 2 HBr → [the surface without its La atom and 3 F] + LaFBr₂ + 2 HF", "eV": {"r²SCAN+rVV10": 6.21, "HSE06-D3(BJ)": 5.63, "rev-vdW-DF2": 5.42, "RPBE": 3.11, "ωB97M-V": 6.41, "r²SCAN+rVV10 on a finer k-mesh": 6.22}, "agreement": "The 4 methods with dispersion agree on the sign, and span 0.99 eV, or 16% of r²SCAN+rVV10's value. RPBE, without dispersion, has the same sign as r²SCAN+rVV10."}, {"quantity": "energy of the whole removal from the bulk crystal", "definition": "[one La atom's share of the bulk crystal] + 2 HBr → LaFBr₂ + 2 HF", "eV": {"r²SCAN+rVV10": 4.48, "HSE06-D3(BJ)": 4.17, "rev-vdW-DF2": 4.02, "RPBE": 2.44, "ωB97M-V": 4.64}, "agreement": "The 4 methods with dispersion agree on the sign, and span 0.62 eV, or 14% of r²SCAN+rVV10's value. RPBE, without dispersion, has the same sign as r²SCAN+rVV10."}, {"quantity": "energy to take up the last ligand from another reagent", "definition": "[the surface with 1 Br on its La atom and 1 F fewer] + SiBr₄ → [the surface with 2 Br on its La atom and 2 F fewer] + SiFBr₃", "eV": {"r²SCAN+rVV10": -0.76, "HSE06-D3(BJ)": -0.82, "rev-vdW-DF2": -0.61, "RPBE": -0.39, "ωB97M-V": -0.81, "r²SCAN+rVV10 on a finer k-mesh": -0.76}, "agreement": "The 4 methods with dispersion agree on the sign, and span 0.21 eV, or 28% of r²SCAN+rVV10's value. RPBE, without dispersion, has the same sign as r²SCAN+rVV10."}, {"quantity": "energy of the whole removal from this site by that reagent", "definition": "[the starting surface] + 2 SiBr₄ → [the surface without its La atom and 3 F] + LaFBr₂ + 2 SiFBr₃", "eV": {"r²SCAN+rVV10": 5.12, "HSE06-D3(BJ)": 4.83, "rev-vdW-DF2": 4.45, "RPBE": 2.19, "ωB97M-V": 5.34, "r²SCAN+rVV10 on a finer k-mesh": 5.12}, "agreement": "The 4 methods with dispersion agree on the sign, and span 0.89 eV, or 17% of r²SCAN+rVV10's value. RPBE, without dispersion, has the same sign as r²SCAN+rVV10."}], "states": {"about": "All of these are r²SCAN+rVV10's, unless a key names another method. An atom's number is its place in the cell, and a bonded neighbour is any atom within about 1.3 times the sum of the covalent radii. A slab's gap and edges are those of the whole thin slab at its k-points, surface states and underside included, so they aren't the material's own. Where a molecule has no bound empty level, its LUMO is a state of its box. The dipole is the whole cell's, and is positive where its positive end is on top. Numbers differ from state to state. Positions are those of the reacting atom, its ligands and their bonded neighbours, or of the atoms around a vacancy, with the vacuum along +z.", "each": [{"state": "the starting surface", "formula": "La₂₇F₈₁", "bonded_neighbours_Å": {"La27": "9 F at 2.37 to 2.97"}, "bonds_that_tie_it_to_the_surface_Å": {"La27": [2.37, 2.41, 2.42, 2.43, 2.48, 2.49, 2.51, 2.59, 2.97]}, "bader_charges_e": {"La27": 2.39}, "gap_eV": {"r²SCAN+rVV10": 6.93, "HSE06-D3(BJ)": 9.03}, "band_edges_from_the_vacuum_eV": {"r²SCAN+rVV10": {"highest_filled": -8.97, "lowest_empty": -2.04}, "HSE06-D3(BJ)": {"highest_filled": -10.04, "lowest_empty": -1.01}}, "dipole_e_Å": 0.01, "positions_Å": "La27 4.07 2.27 14.47; F65 6.55 1.16 13.26; F75 4.26 2.13 12.07; F83 3.93 4.47 13.26; F84 1.91 1.52 13.26; F85 4.13 0.00 13.67; F86 2.06 3.58 15.10; F87 6.19 3.58 14.66; F98 5.65 0.96 15.67; F99 2.54 0.83 15.67"}, {"state": "the surface with 1 Br on its La atom and 1 F fewer", "formula": "La₂₇BrF₈₀", "other_starts_relaxed_by_dft_lie_higher_by_eV": [0.05, 0.14, 0.14], "bonded_neighbours_Å": {"La27": "8 F at 2.42 to 2.82, Br108 3.07"}, "bonds_that_tie_it_to_the_surface_Å": {"La27": [2.42, 2.43, 2.43, 2.44, 2.44, 2.49, 2.58, 2.82]}, "ligands'_bonds_to_metal_atoms_Å": ["Br: Br108–La7 3.23, Br108–La19 3.24, Br108–La27 3.07"], "rise_from_its_starting_place_Å": 0.01, "bader_charges_e": {"La27": 2.36, "Br108": -0.71}, "gap_eV": {"r²SCAN+rVV10": 5.41, "HSE06-D3(BJ)": 7.08}, "dipole_e_Å": -0.17}, {"state": "the surface with 2 Br on its La atom and 2 F fewer", "formula": "La₂₇Br₂F₇₉", "other_starts_relaxed_by_dft_lie_higher_by_eV": [0.0, 0.02, 0.09], "bonded_neighbours_Å": {"La27": "F83 2.40, F85 2.43, F75 2.43, F97 2.44, F96 2.44, F84 2.49, F95 2.83, Br108 3.05, Br107 3.29"}, "bonds_that_tie_it_to_the_surface_Å": {"La27": [2.4, 2.43, 2.43, 2.44, 2.44, 2.49, 2.83]}, "ligands'_bonds_to_metal_atoms_Å": ["Br: Br107–La14 3.05, Br107–La15 3.21, Br107–La27 3.29", "Br: Br108–La7 3.26, Br108–La19 3.25, Br108–La27 3.05"], "rise_from_its_starting_place_Å": 0.01, "bader_charges_e": {"La27": 2.33, "Br107": -0.71, "Br108": -0.71, "sum over the ligands": -1.42}, "gap_eV": {"r²SCAN+rVV10": 5.05, "HSE06-D3(BJ)": 6.74}, "band_edges_from_the_vacuum_eV": {"r²SCAN+rVV10": {"highest_filled": -7.64, "lowest_empty": -2.59}, "HSE06-D3(BJ)": {"highest_filled": -8.16, "lowest_empty": -1.42}}, "dipole_e_Å": -0.33, "positions_Å": "La7 6.07 -1.17 14.49; La14 2.14 -1.31 14.52; La15 -0.04 2.46 14.51; La19 8.34 2.27 14.50; La27 4.05 2.52 14.48; F75 4.32 2.14 12.10; F83 3.81 4.51 13.17; F84 2.01 1.68 13.33; F85 4.08 0.13 14.06; F95 4.33 5.12 15.55; F96 6.22 3.60 14.19; F97 2.03 3.75 15.08; Br107 1.98 0.98 16.53; Br108 5.98 1.36 16.54"}, {"state": "HBr", "formula": "HBr", "bonded_neighbours_Å": {"H1": "Br2 1.42"}, "bader_charges_e": {"H1": 0.13, "Br2": -0.13}}, {"state": "HF", "formula": "HF", "bonded_neighbours_Å": {"H1": "F2 0.92"}, "bader_charges_e": {"H1": 0.72, "F2": -0.72}}, {"state": "the surface without its La atom and 3 F", "formula": "La₂₆F₇₈", "other_starts_relaxed_by_dft_lie_higher_by_eV": [0.05, 0.15], "bonded_neighbours_Å": {"F82": "La15 2.37, La26 2.47, La14 2.67", "F73": "La25 2.37, La26 2.58, La24 2.66", "F81": "La5 2.45, La24 2.46, La22 2.61", "F94": "La7 2.43, La19 2.55, La25 2.61", "F84": "La19 2.33, La22 2.37", "F83": "La7 2.31, La14 2.42", "F95": "La14 2.32, La15 2.37", "La15": "8 F at 2.37 to 2.96"}, "gap_eV": {"r²SCAN+rVV10": 6.39, "HSE06-D3(BJ)": 8.53}, "dipole_e_Å": 0.2, "positions_Å": "La15 0.14 2.26 14.46; F73 4.30 2.24 11.92; F81 4.04 4.77 13.41; F82 2.01 1.29 13.35; F83 4.10 -0.75 15.29; F84 -5.83 3.83 15.07; F94 6.53 1.07 13.49; F95 1.17 0.60 15.81"}, {"state": "LaFBr₂", "formula": "LaBr₂F", "bonded_neighbours_Å": {"La1": "F2 2.06, Br3 2.75, Br4 2.75"}, "bader_charges_e": {"La1": 2.08, "F2": -0.71, "Br3": -0.69, "Br4": -0.69}, "homo_lumo_gap_eV": {"r²SCAN+rVV10": 4.43, "HSE06-D3(BJ)": 4.96}, "positions_Å": "La1 7.57 8.66 8.48; F2 9.50 8.58 9.20; Br3 6.47 6.21 7.88; Br4 7.09 10.72 6.72"}, {"state": "LaF₃", "formula": "LaF₃", "bonded_neighbours_Å": {"La1": "F2 2.10, F3 2.10, F4 2.10"}, "bader_charges_e": {"La1": 2.24, "F4": -0.75}}, {"state": "SiBr₄", "formula": "SiBr₄", "bonded_neighbours_Å": {"Si1": "Br4 2.19, Br3 2.19, Br5 2.19, Br2 2.19"}, "bader_charges_e": {"Si1": 2.72, "Br5": -0.68}}, {"state": "SiFBr₃", "formula": "SiBr₃F", "bonded_neighbours_Å": {"Si1": "F2 1.58, Br3 2.18, Br4 2.18, Br5 2.18"}, "bader_charges_e": {"Si1": 2.94, "F2": -0.86, "Br5": -0.69}}]}, "run_times": ["r²SCAN+rVV10 relaxation in our DFT code, with the learned potential PET-MAD choosing the steps, 15 runs (104 to 108 atoms): 36 to 155 s each on 16 vCPUs (AMD EPYC, Intel Xeon).", "r²SCAN+rVV10 single point in our DFT code, with a search for lower electronic states, 20 runs (104 to 108 atoms): 53 to 584 s each on 16 vCPUs (AMD EPYC, AMD EPYC 9755, Intel Xeon).", "search for low forms with the learned potential PET-MAD and D3(BJ), 7 runs (104 to 108 atoms): 983 to 3,701 s each on 16 vCPUs (AMD EPYC, Intel Xeon).", "search for low forms with the learned potential PET-MAD and D3(BJ) (108 atoms): 1,878 s on 32 vCPUs (AMD EPYC).", "rev-vdW-DF2 single point in our DFT code, with a search for lower electronic states, 5 runs (104 to 108 atoms): 42 to 128 s each on 16 vCPUs (AMD EPYC, Intel Xeon).", "RPBE single point in our DFT code, with a search for lower electronic states, 5 runs (104 to 108 atoms): 34 to 45 s each on 16 vCPUs (AMD EPYC).", "HSE06-D3(BJ) single point in our DFT code, with a search for lower electronic states, 2 runs (104 to 108 atoms): 15 to 16 s each on one H100.", "ωB97M-V single point in our DFT code, with a search for lower electronic states, 4 runs (104 to 108 atoms): 33 to 36 s each on one H200.", "HSE06-D3(BJ) single point in our DFT code, with a search for lower electronic states (108 atoms): 348 s on 16 vCPUs (Intel Xeon).", "ωB97M-V single point in our DFT code, with a search for lower electronic states (108 atoms): 1,299 s on 16 vCPUs (AMD EPYC).", "HSE06-D3(BJ) single point in our DFT code, with a search for lower electronic states, 2 runs (104 to 108 atoms): 16 to 20 s each on one H200.", "search for a molecule's low forms with the learned potential OrbMol-v2, 6 runs (2 to 5 atoms): 9 to 17 s each on 8 vCPUs (AMD EPYC, Intel Xeon).", "r²SCAN+rVV10 relaxation of a molecule in our DFT code, with the learned potential OrbMol-v2 choosing the steps, 6 runs (2 to 5 atoms): 12 to 51 s each on 16 vCPUs (AMD EPYC, Intel Xeon).", "r²SCAN+rVV10 single point of a molecule in our DFT code, with a search for lower electronic states, 12 runs (2 to 5 atoms): 27 to 112 s each on 8 vCPUs (AMD EPYC, Intel Xeon).", "rev-vdW-DF2 single point of a molecule in our DFT code, with a search for lower electronic states, 6 runs (2 to 5 atoms): 18 to 79 s each on 8 vCPUs (AMD EPYC, Intel Xeon).", "RPBE single point of a molecule in our DFT code, with a search for lower electronic states, 6 runs (2 to 5 atoms): 9 to 20 s each on 8 vCPUs (AMD EPYC, Intel Xeon).", "HSE06-D3(BJ) single point of a molecule in our DFT code, with a search for lower electronic states, 3 runs (2 to 4 atoms): 19 to 27 s each on 8 vCPUs (AMD EPYC).", "ωB97M-V single point of a molecule in our DFT code, with a search for lower electronic states, 3 runs (2 to 4 atoms): 59 to 84 s each on 8 vCPUs (AMD EPYC).", "HSE06-D3(BJ) single point of a molecule in our DFT code, with a search for lower electronic states (4 atoms): 22 s on 16 vCPUs (AMD EPYC).", "ωB97M-V single point of a molecule in our DFT code, with a search for lower electronic states (4 atoms): 120 s on 16 vCPUs (Intel Xeon).", "HSE06-D3(BJ) single point of a molecule in our DFT code, with a search for lower electronic states, 2 runs (5 atoms): 11 s each on one H200.", "ωB97M-V single point of a molecule in our DFT code, with a search for lower electronic states (5 atoms): 17 s on one H100.", "ωB97M-V single point of a molecule in our DFT code, with a search for lower electronic states (5 atoms): 17 s on one H200.", "r²SCAN+rVV10 single point of the bulk crystal in our DFT code, with a search for lower electronic states (24 atoms): 11 s on 16 vCPUs (AMD EPYC).", "rev-vdW-DF2 single point of the bulk crystal in our DFT code, with a search for lower electronic states (24 atoms): 9 s on 16 vCPUs (AMD EPYC).", "RPBE single point of the bulk crystal in our DFT code, with a search for lower electronic states (24 atoms): 9 s on 16 vCPUs (AMD EPYC).", "HSE06-D3(BJ) single point of the bulk crystal in our DFT code, with a search for lower electronic states (24 atoms): 364 s on 16 vCPUs (AMD EPYC).", "ωB97M-V single point of the bulk crystal in our DFT code, with a search for lower electronic states (24 atoms): 36 s on one H200."]}